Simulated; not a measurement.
{"title": "On bare rutile SnO₂(110), BBr₃ hands one Br to one Sn atom, while the rest of it bonds to an O atom", "sort": "barrier of a ligand's transfer to an oxide", "process": "A model of a step in thermal atomic layer etching. Materials and reagents are varied systematically, so this pair needn't be a known or workable etch.", "equation": "O* + BBr₃ → O–BBr₂* + Br*", "notation": "A star marks what is bound to the surface. Each gas is the one written molecule, though some would condense or form dimers, as those of Al and Ga do strongly.", "surface": "bare rutile SnO₂(110). The reacting atom is one of the top Sn atoms, chosen for its low coordination. It starts with 5 O as neighbours. Only paths that hand the ligand to that atom were searched.", "series": [{"series": "On oxides, BBr₃ hands one Br to a metal atom, while the rest of it bonds to an O atom", "what_changes": "the surface", "here": "bare rutile SnO₂(110)"}, {"series": "On the (110) face of a rutile dioxide, BBr₃ hands one Br to a metal atom, while the rest of it bonds to an O atom", "what_changes": "the compound", "here": "SnO₂"}], "method": {"slab": "The slab was cut from the bulk crystal, with 4 trilayers, of which the lowest 2 are held. Its back is bare and relaxed. For this record DFT relaxed all but the 72 held atoms of the slab's 144 (Sn₄₈O₉₆), in a periodic cell of 11.71 by 11.71 Å at 70° (1.29 nm²) that is 30 Å high.", "dft": "Plane-wave PAW DFT, with a cutoff of 540 eV (around which the plane waves fade out), the Γ point alone, Gaussian smearing of 0.02 eV and a dipole correction. Each gas is one molecule in a box, at the same cutoff. Structures were converged on r²SCAN+rVV10's own forces, to 0.03 eV/Å unless a doubt says otherwise, by our optimiser, in which a learned potential only chooses the next point. Each energy is then a single point with a search for lower electronic states, magnetic ones included. The values in HSE06-D3(BJ), rev-vdW-DF2 and RPBE are such single points on r²SCAN+rVV10's structures, and not those methods' own minima or saddles. RPBE has no dispersion term, so can put a state that dispersion binds, as it does a large adsorbed molecule, far too high.", "search": "Paths were searched with the potential PET-MAD (PET-MAD-S 1.6, learned from r²SCAN without spin), with D3(BJ) added. From 24 choices of reacting atoms it relaxed 191 poses with the bonds half made, tried to climb from 6 of them to saddles, and drove the bonds from 20 other starts, and found 22 paths, repeats included. The choices were of these sorts: B goes to a bridging O that isn't bonded to that Sn atom; B goes to a bridging O of the same Sn atom. One of the lowest paths was then tried in DFT. A lower path, or another reaction altogether, may exist. Any barrier between the gas and the path's start wasn't searched for in DFT.", "zero_point_terms": "They are harmonic, from the vibrations of 13 atoms at and around the reacting bonds, with all the others held."}, "known_errors": ["This sort of step hasn't been checked against measurements on surfaces.", "A search with twice the effort and another seed led DFT to a highest saddle or a product over 0.1 eV lower in 8 of 28 repeated cases (by up to 1.19 eV), and to another sort of outcome in 3. On bare oxides alone, it found a lower one in 4 of 7. A finer k-mesh changed 14 cases' energies by 0.003 eV on average (0.4% of their mean size), and by at most 0.01.", "Molecules and crystals passed our check of the changes between like cases, against measured or tabulated enthalpies, which include the vibrations that these energies lack. r²SCAN+rVV10's mean errors, with their shares of the enthalpies' mean size, were 0.17 eV (5%) for 19 sublimations of halides, 0.10 eV (9%) for 13 gaseous dimers and adducts, 0.31 eV (33%) for 9 gas reactions that each exchange two to four F for Cl (half of it from InF₃ alone) and 0.33 eV (35%) for 4 reactions that form gaseous acetylacetonates. In the first two groups its values mostly lie above the enthalpies. On r²SCAN+rVV10's structures the four shares were 4, 8, 50 and 52% in HSE06-D3(BJ); 11, 10, 39 and 46% in rev-vdW-DF2; 43, 42, 41 and 53% in RPBE; 4, 5, 35 and 24% in ωB97M-V.", "Energies are electronic ones, extrapolated to no smearing, with no zero-point, thermal or entropy terms and no spin–orbit coupling. They hold for this slab and coverage, and the slab's size wasn't varied for this case.", "Products in which the halogen has also taken the site of one of the surface's O weren't sought, so the series leave out the few that turned up. "], "doubts": ["Binding on this face changes with the number of layers. On the bare slab, split water is bound about 0.1 eV (6%) more weakly than with five or six."], "reacting_bonds": {"site_and_mechanism": "B goes to a bridging O that isn't bonded to that Sn atom", "bonds_to_form": ["Br147–Sn116", "B145–O140"], "bonds_to_break": ["B145–Br147"]}, "outcome": "No barrier was found along this path. DFT followed it downhill to the reacted state. It starts 0.32 eV below the reactants apart, with the gas's nearest atom 3.5 Å from one of the surface's. The gas can also stay whole, as the adsorbed complex, and the barrier from that is unknown.", "values": [{"quantity": "barrier from the path's start to its end", "definition": "No saddle was found, in r²SCAN+rVV10. The other methods didn't test that.", "eV": {"r²SCAN+rVV10": 0.0}}, {"quantity": "adsorption energy", "definition": "The energy of the adsorbed complex less that of the reactants apart. It's negative where the gas binds. That state is a chemically bound adduct, with B145–O133 formed. Only places near the reacting sites were searched.", "eV": {"r²SCAN+rVV10": -1.19, "HSE06-D3(BJ)": -1.38, "rev-vdW-DF2": -0.91, "RPBE": 0.59}, "agreement": "The slab's 3 methods with dispersion agree on the sign, and span 0.47 eV, or 39% of r²SCAN+rVV10's value. RPBE, without dispersion, has the opposite sign to r²SCAN+rVV10.", "zero_point_term_to_add_eV": {"r²SCAN+rVV10": 0.02}}, {"quantity": "reaction energy", "definition": "The energy of the path's end less that of the reactants apart. It's negative where the step releases energy. The product is the minimum in which this path ends, and may not be the lowest.", "eV": {"r²SCAN+rVV10": -3.37, "HSE06-D3(BJ)": -3.55, "rev-vdW-DF2": -2.89, "RPBE": -1.64}, "agreement": "The slab's 3 methods with dispersion agree on the sign, and span 0.66 eV, or 20% of r²SCAN+rVV10's value. RPBE, without dispersion, has the same sign as r²SCAN+rVV10.", "zero_point_term_to_add_eV": {"r²SCAN+rVV10": 0.04}}], "notes": ["A separate search over sites and conformers found no product of this equation alone that lies more than 0.05 eV below this path's."], "states": {"about": "All of these are r²SCAN+rVV10's, unless a key names another method. An atom's number is its place in the cell, and a bonded neighbour is any atom within about 1.3 times the sum of the covalent radii, which at a saddle can be a mere contact. Energies count from the surface before the step, with any arriving gas far away. Stiff vibrations are the harmonic ones above 1300 cm⁻¹, of the atoms around the reacting bonds alone. A slab's gap and edges are those of the whole thin slab at its k-points, surface states and underside included, so they aren't the material's own. Where a molecule has no bound empty level, its LUMO is a state of its box. The dipole is the whole cell's, and is positive where its positive end is on top.", "in_order": [{"state": "the surface before the step", "is": "a minimum", "bonded_neighbours_Å": {"Sn116": "O104 1.98, O127 2.05, O128 2.05, O134 2.05, O133 2.05", "O140": "Sn121 1.98, Sn122 1.98"}, "bader_charges_e": {"Sn116": 2.53, "O140": -1.22}, "gap_eV": {"r²SCAN+rVV10": 1.44, "HSE06-D3(BJ)": 2.43}, "band_edges_from_the_vacuum_eV": {"r²SCAN+rVV10": {"highest_filled": -7.84, "lowest_empty": -6.4}, "HSE06-D3(BJ)": {"highest_filled": -8.65, "lowest_empty": -6.22}}, "dipole_e_Å": -0.02}, {"state": "the arriving gas", "is": "a molecule of BBr₃", "lengths_Å": {"B145–Br147": 1.9}, "bonded_neighbours_Å": {"B145": "Br148 1.90, Br146 1.90, Br147 1.90", "Br147": "B145 1.90"}, "bader_charges_e": {"B145": 1.73, "Br147": -0.58}, "homo_lumo_gap_eV": {"r²SCAN+rVV10": 4.63, "HSE06-D3(BJ)": 5.41}}, {"state": "the adsorbed complex", "is": "a minimum off the path, the lowest that was found with the gas whole, which may lie at another site", "energy_eV": -1.19, "lengths_Å": {"B145–Br147": 2.11, "B145–O133": 1.49, "Br147–Sn116": 2.66}, "bonded_neighbours_Å": {"Sn116": "O128 2.02, O127 2.03, O104 2.03, O134 2.05, O133 2.29, Br147 2.66", "O133": "B145 1.49, Sn121 2.28, Sn115 2.29, Sn116 2.29", "B145": "O133 1.49, Br148 1.94, Br146 2.11, Br147 2.11", "Br147": "B145 2.11, Sn116 2.66"}, "bader_charges_e": {"Sn116": 2.48, "O133": -1.48, "B145": 1.76, "Br147": -0.44, "sum over the atoms from the gas": 0.38}, "gap_eV": {"r²SCAN+rVV10": 0.98, "HSE06-D3(BJ)": 1.68}, "dipole_e_Å": 0.12, "other_bonds_since_the_reactants": "Sn115–Br146 and O133–B145 formed"}, {"state": "the path's start", "is": "no minimum, but the point from which DFT's free relaxation began, as the potential's search placed it", "energy_eV": -0.32, "lengths_Å": {"Br147–Sn116": 4.71, "B145–O140": 3.46, "B145–Br147": 1.91}}, {"state": "the path's end", "is": "a minimum", "energy_eV": -3.37, "lengths_Å": {"Br147–Sn116": 2.51, "B145–O140": 1.33, "B145–Br147": 4.15}, "stiff_vibrations_per_cm": [1339], "bonded_neighbours_Å": {"Sn116": "O128 2.08, O127 2.08, O133 2.10, O134 2.10, O104 2.11, Br147 2.51", "O140": "B145 1.33, Sn121 2.22, Sn122 2.23", "B145": "O140 1.33, Br146 1.88, Br148 2.02", "Br147": "Sn116 2.51"}, "bader_charges_e": {"Sn116": 2.45, "O140": -1.54, "B145": 1.98, "Br147": -0.52, "sum over the atoms from the gas": 0.42}, "gap_eV": {"r²SCAN+rVV10": 1.09, "HSE06-D3(BJ)": 1.85}, "dipole_e_Å": 0.19, "other_bonds_since_the_reactants": "Sn119–Br148 formed"}]}, "structures": {"about": "Positions in Å of the reacting groups and the atoms that hold them, with the vacuum along +z. The minima and saddles are r²SCAN+rVV10's. The slab is periodic in its plane, so two bonded atoms may be printed a cell apart.", "the path's start": "O104 12.41 4.58 15.34; Sn116 12.41 4.57 17.32; Sn119 16.25 -0.92 17.32; Sn121 13.02 0.91 17.73; Sn122 15.64 2.74 17.73; O127 10.39 4.68 17.60; O128 13.01 6.51 17.61; O133 11.81 2.64 17.60; O134 14.44 4.47 17.60; O140 14.33 1.82 18.90; B145 14.07 2.14 22.33; Br146 13.19 0.48 22.58; Br147 13.05 3.69 21.91; Br148 15.95 2.29 22.57", "the path's end": "O104 12.41 4.58 15.44; Sn116 12.39 4.61 17.54; Sn119 16.24 -0.91 17.39; Sn121 12.92 0.87 17.53; Sn122 15.72 2.82 17.54; O127 10.32 4.67 17.47; O128 13.04 6.58 17.47; O133 11.81 2.59 17.50; O134 14.49 4.46 17.49; O140 14.43 1.68 18.95; B145 14.74 1.13 20.12; Br146 14.14 1.66 21.82; Br147 12.42 4.58 20.06; Br148 15.96 -0.47 20.17"}, "run_times": ["search for a molecule's low forms with the learned potential OrbMol-v2 (4 atoms): 11 s on 8 vCPUs (AMD EPYC).", "search for the step's paths with the learned potential PET-MAD and D3(BJ) (148 atoms): 2,317 s on 16 vCPUs (Intel Xeon).", "r²SCAN+rVV10 relaxation, with the learned potential PET-MAD choosing the steps, 7 runs (144 to 148 atoms): 53 to 183 s each on 16 vCPUs (AMD EPYC, Intel Xeon).", "r²SCAN+rVV10 single point, with a search for lower electronic states, 9 runs (144 to 148 atoms): 79 to 360 s each on 16 vCPUs (AMD EPYC, AMD EPYC 9755, Intel Xeon).", "r²SCAN+rVV10 relaxation of a molecule in the DFT code, with the learned potential PET-MAD choosing the steps (4 atoms): 33 s on 8 vCPUs (AMD EPYC).", "r²SCAN+rVV10 single point of a molecule in the DFT code, with a search for lower electronic states (4 atoms): 36 s on 8 vCPUs (AMD EPYC).", "r²SCAN+rVV10 search for saddles and their ends in the DFT code, with the learned potential PET-MAD choosing the steps (148 atoms): 361 s on 16 vCPUs (AMD EPYC).", "search for the lowest product with the learned potential PET-MAD and D3(BJ) (148 atoms): 589 s on 16 vCPUs (AMD EPYC).", "rev-vdW-DF2 single point of a molecule in the DFT code, with a search for lower electronic states (4 atoms): 14 s on 8 vCPUs (AMD EPYC).", "RPBE single point of a molecule in the DFT code, with a search for lower electronic states (4 atoms): 9 s on 8 vCPUs (AMD EPYC).", "HSE06-D3(BJ) single point of a molecule in the DFT code, with a search for lower electronic states (4 atoms): 16 s on 8 vCPUs (AMD EPYC).", "rev-vdW-DF2 single point, with a search for lower electronic states (144 atoms): 103 s on 16 vCPUs (AMD EPYC).", "RPBE single point, with a search for lower electronic states (144 atoms): 126 s on 16 vCPUs (Intel Xeon).", "HSE06-D3(BJ) single point, with a search for lower electronic states (144 atoms): 645 s on 16 vCPUs (Intel Xeon Platinum 8488C).", "rev-vdW-DF2 single points on 2 structures in the DFT code, with a search for lower electronic states (148 atoms): 176 s on 16 vCPUs (AMD EPYC).", "RPBE single points on 2 structures in the DFT code, with a search for lower electronic states (148 atoms): 156 s on 16 vCPUs (Intel Xeon).", "HSE06-D3(BJ) single points on 2 structures in the DFT code, with a search for lower electronic states (148 atoms): 37 s on one H100.", "r²SCAN+rVV10 force constants by finite differences in the DFT code, 3 runs (144 to 148 atoms): 928 to 1,296 s each on 16 vCPUs (AMD EPYC, Intel Xeon, Intel Xeon 6975P-C).", "r²SCAN+rVV10 force constants by finite differences in the DFT code (4 atoms): 62 s on 8 vCPUs (AMD EPYC)."]}